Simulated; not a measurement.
{"formula": "AgRhS2", "space_group": "R3m", "property": "refractive index and optical absorption", "method": {"name": "r²SCAN by independent particles, moved to HSE06's gap, without excitons, local fields, phonons or spin–orbit coupling", "program": "dft", "known_error": "In our tests on 54 crystals with direct gaps over 1.2 eV, it missed the refractive index measured below the gap by 3% on average, while Abbe numbers were about a quarter too high, and absorption near the edge was often only half the measured."}, "notes": ["The onsets share the error of HSE06's gap. In our tests on 13 compounds of Ru, Rh or Os without moments, to which it gave under 2.3 eV, HSE06's gap was always wider than the measured one, by 0.35 eV on average.", "Coordinates of k are in the reciprocal axes of the conventional cell.", "The remaining notes are on the crystal's structure and ground state.", "r²SCAN puts Cu's and Ag's filled d levels too high, so such a compound's gap is typically 0.6 to 1.1 eV too narrow, and can close."], "caution": "The crystal's structure or ground state is in some doubt; see the notes after the results.", "values": {"refractive_index_at_long_wavelengths": 3.45, "electronic_permittivity": 11.9, "refractive_index_at_589_nm": 4.72, "refractive_index_at_589_nm_by_polarisation": {"across c": 4.73, "along c": 4.79}, "birefringence_at_long_wavelengths": 0.042, "birefringence_at_589_nm": 0.064, "abbe_number": null, "onset_of_direct_absorption_at_1_per_μm_eV": 1.81, "onset_above_band_gap_eV": 0.21, "onset_of_direct_absorption_at_10_per_μm_eV": 1.94, "direct_absorption_at_589_nm_per_μm": 25, "efficiency_of_an_ideal_solar_cell_0.5_μm_thick_by_direct_absorption_percent": 22.8}, "structure": {"cell": {"a": 3.545, "c": 20.016}, "sites": [["Ag", "3a", 0, 0, 0], ["Rh", "3a", 0, 0, 0.1541], ["S", "3a", 0, 0, 0.4235], ["S", "3a", 0, 0, 0.8793]], "relaxed_in": "r²SCAN", "starting_structure": "a calculated one from the Alexandria database"}, "ground_state": {"method": "r²SCAN", "program": "dft", "energy_above_hull_meV_per_atom": 38, "magnetic_order": "none"}, "notes_on_the_results": {"notes": ["Every transition is moved up by 0.85 eV, which makes the least direct gap 1.81 eV, as in HSE06. The band gap in HSE06 is 1.60 eV, and without phonons nothing is absorbed between the two.", "The transition across r²SCAN's least direct gap, at a point near k = (0.27, 0, 0.85), is weak: its Kane energy 2|p|²/m is 0.71 eV, as a mean over polarisations (0.02 across c and 2.1 along c). The first transition at that point whose mean Kane energy is 1 eV or more lies 1.08 eV higher.", "Some polarisation reaches 1 per μm at 1.81 eV, and at 1.89 eV all of them do, a spread of 0.08 eV. By axis, it is first reached at 1.89 eV across c and 1.81 eV along c.", "Up to 9 eV, the mean ε₂, smoothed by 0.1 eV, has peaks of 12 at 2.3 eV, 15 at 3.0 eV and 5.6 at 8.3 eV.", "Light of 589 nm lies above the direct gap, so the index there is the real part of a complex one, which we haven't tested and which can change fast with the wavelength. The mean index doesn't rise from 656 nm to 486, where it is 4.66 and 3.83, so it has no Abbe number.", "Sunlight (AM1.5G) offers 25.6 mA/cm² above the band gap of 1.60 eV, of which a film 500 nm thick on a mirror, with no reflection at its front, absorbs 19.2 by direct transitions. With only the radiative loss of a perfect absorber with that gap, a film's efficiency would be 22.8%.", "The remaining notes are on the crystal's structure and ground state.", "The crystal lies 38 meV per atom above another structure of this formula, one from OQMD in space group P2_1/m."]}, "run_times": {"this_property": ["HSE06 single point with band energies (4 atoms, 256 k-points, bands at 5 k-points): 27 s on 16 vCPUs (AMD EPYC).", "r²SCAN single point with independent-particle optics (4 atoms, 500 k-points, 45 bands, k·p interpolation between the k-points): 29 s on 4 vCPUs (AMD EPYC).", "r²SCAN single point with independent-particle optics (4 atoms, 500 k-points, 1 k-point for the optics, 12 empty bands): 10 s on 4 vCPUs (AMD EPYC).", "Together these used 9.8 vCPU-minutes."]}}